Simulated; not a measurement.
{"formula": "La4AuO4I3", "space_group": "Amm2", "property": "electric field gradients and quadrupole couplings", "method": {"name": "r²SCAN+rVV10", "program": "dft", "known_error": "These runs use's own PAW data, which differ from the ground state's."}, "notes": ["The gradients are for atoms at rest. Vzz is the tensor's principal value of largest size. A coupling is the size of eQVzz/h, for the isotope's tabulated quadrupole moment Q (Stone, IAEA, INDC(NDS)-0833, 2021). A site's number counts its element's sites in the structure's order.", "Spin–orbit coupling is left out, which can move the gradients at and beside Au and I. In our tests it moved some heavy elements' by next to nothing, and Bi's in Bi₂Se₃ by over half.", "The remaining notes are on the crystal's structure and ground state.", "In our tests on compounds of Rh, Ir, Pd, Pt or Au with oxygen or a halogen, the gap in r²SCAN+rVV10 was typically 30 to 50% narrower than HSE06's, which may itself be too wide.", "With spin–orbit coupling a gap in r²SCAN+rVV10 is usually too narrow, so it needn't be nearer the real one than the gap without."], "caution": "Some of these results are doubtful; see the notes after them.", "values": {"sites": {"La1": {"Vzz_1e21_V_per_m2": 12.6, "asymmetry": 0.06, "isotope": "139La", "quadrupole_coupling_size_MHz": 62.9, "highest_NQR_line_MHz": 13.5}, "La2": {"Vzz_1e21_V_per_m2": 11.0, "asymmetry": 0.1, "isotope": "139La", "quadrupole_coupling_size_MHz": 54.7, "highest_NQR_line_MHz": 11.7}, "La3": {"Vzz_1e21_V_per_m2": 10.9, "asymmetry": 0.0, "isotope": "139La", "quadrupole_coupling_size_MHz": 54.2, "highest_NQR_line_MHz": 11.6}, "Au": {"Vzz_1e21_V_per_m2": -6.61, "asymmetry": 0.26, "Vzz_axis": "along c", "isotope": "197Au", "quadrupole_coupling_size_MHz": 87.4, "highest_NQR_line_MHz": 44.2}, "O1": {"Vzz_1e21_V_per_m2": -0.61, "asymmetry": 0.24, "isotope": "17O", "quadrupole_coupling_size_MHz": 0.377, "highest_NQR_line_MHz": 0.112}, "O2": {"Vzz_1e21_V_per_m2": 0.4, "asymmetry": 0.33, "isotope": "17O", "quadrupole_coupling_size_MHz": 0.245, "highest_NQR_line_MHz": 0.072}, "O3": {"Vzz_1e21_V_per_m2": -0.4, "asymmetry": 0.65, "isotope": "17O", "quadrupole_coupling_size_MHz": 0.247, "highest_NQR_line_MHz": 0.069}, "I1": {"Vzz_1e21_V_per_m2": 6.12, "asymmetry": 0.87, "isotope": "127I", "quadrupole_coupling_size_MHz": 102, "highest_NQR_line_MHz": 27.5}, "I2": {"Vzz_1e21_V_per_m2": 4.89, "asymmetry": 0.94, "isotope": "127I", "quadrupole_coupling_size_MHz": 81.4, "highest_NQR_line_MHz": 21.7}}}, "structure": {"cell": {"a": 4.148, "b": 8.301, "c": 16.846}, "sites": [["La", "2a", 0, 0, 0], ["La", "2a", 0, 0, 0.4945], ["La", "4e", 0.5, 0.2436, 0.6381], ["Au", "2a", 0, 0, 0.7369], ["O", "2b", 0.5, 0, 0.0691], ["O", "2b", 0.5, 0, 0.5626], ["O", "4d", 0, 0.2466, 0.5659], ["I", "2a", 0, 0, 0.2406], ["I", "4e", 0.5, 0.2379, 0.885]], "relaxed_in": "r²SCAN+rVV10", "starting_structure": "a calculated one, made by putting other elements into a structure from the Materials Project or the Crystallography Open Database and relaxing it with the learned potential PET-OMat"}, "ground_state": {"method": "r²SCAN+rVV10", "program": "dft", "energy_above_hull_meV_per_atom": 41, "magnetic_order": "none"}, "notes_on_the_results": {"notes": ["By Löwdin's projections in the DFT code, Au's d orbitals hold 9.79 electrons, and dxy + dx²−y² − (dxz + dyz)/2 − dz² is −0.01, with z along the axis of Vzz. These counts move charge from anions to cations, so they compare only between sites with like neighbours, and to about 0.03 electron. A positive imbalance makes Vzz more positive, but uneven p orbitals, which aren't counted, often outweigh it.", "The gradient at Au is less sure than the known error says. Those of linear gold(I) were 11 to 38% too small, and those of square-planar gold(III) up to 1.9 mm/s off, most of all where the measured one is near zero.", "Where the asymmetry is near 1, Vzz's sign and axis say little."]}, "run_times": {"this_property": ["r²SCAN+rVV10 single point with electric field gradients (12 atoms, 168 k-points): 1.9 min on 4 vCPUs (Intel Xeon).", "r²SCAN+rVV10 single point (12 atoms, 168 k-points): 77 s on 4 vCPUs (Intel Xeon).", "Together these used 13 vCPU-minutes."]}}